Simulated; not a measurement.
{"formula": "Rb2ZnSb2", "space_group": "C2/m", "property": "band gap", "method": {"name": "HSE06, without phonons or spin–orbit coupling, but for the values that name the coupling", "program": "dft", "known_error": "In our tests HSE06 closed several narrow gaps, of up to 0.3 eV, and an optical one of 0.75 eV. A zero can also be false where the real crystal has a lower symmetry."}, "caution": "The crystal's structure or ground state is in some doubt; see the notes after the results.", "structure": {"cell": {"a": 12.058, "b": 5.324, "c": 12.24, "beta": 122.75}, "sites": [["Rb", "4i", 0.0293, 0, 0.1936], ["Rb", "4i", 0.1905, 0, 0.6092], ["Zn", "4i", 0.2972, 0, 0.1435], ["Sb", "4i", 0.3562, 0, 0.9558], ["Sb", "4i", 0.4929, 0, 0.6148]], "relaxed_in": "r²SCAN+rVV10", "starting_structure": "a guess, made by putting other elements into a known structure and scaling its cell"}, "values": {"band_gap_eV": 0.0, "band_gap_with_spin_orbit_eV": 0.0}, "ground_state": {"method": "r²SCAN+rVV10", "program": "dft", "energy_above_hull_meV_per_atom": 105, "band_gap_eV": 0.0, "band_gap_with_spin_orbit_eV": 0.0, "magnetic_order": "none"}, "notes_on_the_results": {"notes": ["The bands touch, cross or nearly do, so any gap is under 0.05 eV.", "The band edges aren't followed once the gap has closed, so how far the bands overlap or have crossed is unknown.", "When HSE06 is made self-consistent with spin–orbit coupling, any gap is still under 0.05 eV.", "The remaining notes are on the crystal's structure and ground state.", "The ground state's bands, in r²SCAN+rVV10, touch or overlap only slightly, and that functional can close a real gap."]}, "run_times": {"this_property": ["HSE06 single point with band energies, 2 runs (10 atoms, 64 k-points): 14 s (bands at 5 k-points) and 47 s (bands at 9 k-points) on 16 vCPUs.", "HSE06+SOC single point with band energies, 3 runs (10 atoms, 64 k-points): from 3.4 min (bands at 4 k-points) to 8.5 min (bands at 9 k-points) on 32 vCPUs (Intel Xeon), summing to 16 min.", "Together these used 8.8 vCPU-hours."]}}